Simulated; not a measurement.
{"formula": "ZnInGaO4", "space_group": "R3m", "property": "point defect", "of": {"defect": "Ca on Zn's site"}, "method": {"name": "DD-RSH-CAM supercell at one k-point, with the atoms relaxed from where r²SCAN left them after a search in PBEsol, and corrected for its size", "program": "VASP 6.6.1, with our DFT code for the band gap and the permittivities, and pydefect 0.10.1 for the correction", "known_error": "This sort of defect wasn't checked systematically, but donors' levels deeper than 0.1 eV were 0.4 eV from measured ones on average, and anion vacancies' 0.2 eV; those tests had no relaxation in the hybrid. This method failed a later check on impurities of many sorts, though it would have passed without the cases in Ge. It missed 6 of 24 measured levels, and we allowed at most a fifth. With each missed one put at a band edge, it was off by 19% of the gap on average, and a guess of mid-gap by 28%. That leaves out 82 more, which it hadn't settled or hadn't been run for. Of the 17 in hosts other than Ge it missed 3, and was off by 14%, against that guess's 25%."}, "notes": ["Charges from +2 to −2 were calculated, in a supercell of 63 atoms whose images lie 9.9 Å apart. There, at one mean-value k-point, away from Γ, VASP relaxed 20 defect structures with PBEsol, and then, with r²SCAN, the best at each charge that the defect held. A relaxation stops, often at its first step in the second functional, once it is predicted to gain under 4 meV more in the first or 8 meV in the second, and that gain is counted. One that runs out of steps may have up to 50 meV left. The size correction (after Kumagai and Oba) uses a static permittivity of 9.4 to 13.0 by axis.", "An electron that might trap itself beside it wasn't sought. This Ca has no valence electron left to give once the defect's charge is 0, so at +2 the further holes are on the host's atoms. Only the nearest neighbours are listed, so longer bonds may be left out.", "The remaining notes are on the crystal's structure and ground state.", "The gap of an oxide of Zn, Cd, In or tetravalent Sn in r²SCAN is often half the real one."], "values": {"stable_charges": null, "transition_levels": null}, "structure": {"cell": {"a": 3.311, "c": 25.764}, "sites": [["Zn", "3a", 0, 0, 0], ["In", "3a", 0, 0, 0.2157], ["Ga", "3a", 0, 0, 0.4316], ["O", "3a", 0, 0, 0.0977], ["O", "3a", 0, 0, 0.3553], ["O", "3a", 0, 0, 0.5074], ["O", "3a", 0, 0, 0.9235]], "relaxed_in": "r²SCAN", "starting_structure": "a calculated one from the Materials Project"}, "ground_state": {"method": "r²SCAN", "program": "our DFT code", "energy_above_hull_meV_per_atom": 22, "magnetic_order": "none"}, "notes_on_the_results": {"notes": ["The defect's levels aren't settled, since the search for a trapped hole found only one that has at most a quarter of its orbital on any one atom, and whose depth this method can't give. What follows is what came out all the same, and none of it is settled.", "VASP then relaxed the perfect cell and two of the defect's structures in DD-RSH-CAM, on the same lattice. The perfect cell's atoms moved by up to 0.02 Å, which gained 0.05 eV, and the defect's structures were given the same moves beforehand. The valence-band top is the perfect cell's highest level, moved by r²SCAN's step from its k-point to the true top. The gap of 4.47 eV is DD-RSH-CAM's by our DFT code on r²SCAN's structure, plus the 0.05 eV by which relaxing widened it at the cell's k-point. DD-RSH-CAM's share of exact exchange falls from 100% at short range to 24% at long range, which is the inverse of the crystal's electronic permittivity, and is half way between at 0.3 Å.", "As the Fermi level rises through the gap, the defect's charge goes from +2 to 0. (+2/0) lies 0.86 eV above the valence-band top and 3.61 eV below the conduction-band bottom. It takes more than one electron at once, and there the charge +1 lies at most 0.86 eV higher (which is what a free hole adds to the charge of 0), so the size of any negative U isn't known.", "Counting from the valence-band top, the study from r²SCAN's energies, in HSE06's gap of 3.0 eV, has no level in the gap.", "At a charge of 0, it has 5 O at 2.17 to 2.42 Å, where Zn had 5 O at 1.99 to 2.52 Å. At a charge of +2, it has 5 O at 2.12 to 2.36 Å, where Zn had 5 O at 1.99 to 2.52 Å, and lies 0.6 Å off the site, and 2 O atoms have moved 0.9 to 1.0 Å off their sites, and two O have formed a bond of 1.46 Å.", "The defect's own relaxation in DD-RSH-CAM gained 0.26 eV at +2 and 0.02 eV at 0.", "No functional gave this defect settled charges or levels, so there are none to compare.", "Across a series of dopants on Zn's site in this crystal, r²SCAN, HSE06 and DD-RSH-CAM mostly agree on the trend of the levels that all three give as values. Among 15 dopants, 74 pairs of those levels have the same charges and lie at least 5% of the gap apart in some functional, and all three put 62 of these pairs in the same order. That leaves out any level that one of them doesn't settle, on which they may agree less. On whether a dopant can turn positive, negative, both or neither anywhere in the gap, they agree for 13 of the 15 whose stable charges all three give."]}, "run_times": {"this_property": ["Our DFT code, r²SCAN DFPT permittivity and Born charges with their ground state (7 atoms, 256 k-points, further k-points of its own for the field's response): 12 s on 16 vCPUs (AMD EPYC).", "Our DFT code, RPA@r²SCAN dielectric matrix at one q-point with its ground state (7 atoms, 16 k-points, 732 empty bands, 150 eV screening cutoff): 9 s on 4 vCPUs (AMD EPYC).", "Our DFT code, DD-RSH-CAM single point (7 atoms, 121 k-points): 15 s on 16 vCPUs (AMD EPYC).", "Our DFT code, DD-RSH-CAM's screened stand-in single point with band energies (7 atoms, 121 k-points, bands at 3 k-points): 36 s on 16 vCPUs (AMD EPYC).", "Our DFT code, r²SCAN single point (7 atoms, 121 k-points): 4 s on 4 vCPUs (AMD EPYC).", "Our DFT code, HSE06 single point with band energies (7 atoms, 121 k-points, bands at 3 k-points): 31 s on 16 vCPUs (AMD EPYC).", "Our DFT code, r²SCAN single point with band energies (7 atoms, 432 k-points, bands at 4 k-points): 5 s on 4 vCPUs (AMD EPYC).", "Our DFT code, r²SCAN DFPT Γ-point phonons, permittivity and Born charges with their ground state (7 atoms, 256 k-points, further k-points of its own for the field's response): 15 s on 16 vCPUs (AMD EPYC).", "pydefect, finite-size charge corrections, 25 runs: 1 to 4 s each on 4 vCPUs, summing to 58 s.", "Its runs, timed or not, include those on the perfect crystal, and the semilocal search for the defect's structures."]}}